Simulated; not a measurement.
{"formula": "Cr4MnGa", "space_group": "C2/m", "property": "Bader charges", "method": {"name": "r²SCAN, with Bader's analysis of the density", "program": "our DFT code", "known_error": "In our tests on over 100 crystals, our DFT code's and VASP's mean charges of an element differed by 0.01 e in the median, and by about 0.3 e at most, in perchlorates, where our DFT code's match a calculation with all the electrons."}, "notes": ["A Bader charge is not an oxidation state: in a salt it's usually smaller, and in an alloy it also counts how the atoms share the space.", "Our own script averages the atoms' charges, and gives any maximum of the density on a bond between two like atoms of a non-metal or metalloid to those atoms.", "Electrons between the atoms, as in an electride, count as an atom's unless the density has a maximum there.", "The remaining notes are on the crystal's structure and ground state.", "r²SCAN puts the magnetic metals Cr, Fe and Co too low in energy beside many of their compounds, so one that has been made can seem unstable, most of all where that element is among its competing phases.", "r²SCAN can give a metal moments that are too large, or that the real one lacks, and can choose the wrong order.", "r²SCAN's large moments on Cr made several metals' volumes over 5% too large in our tests."], "structure": {"cell": {"a": 8.983, "b": 4.233, "c": 5.192, "beta": 124.51}, "sites": [["Cr", "4i", 0.3274, 0, 0.1545], ["Cr", "4i", 0.3391, 0, 0.6643], ["Mn", "2a", 0, 0, 0], ["Ga", "2c", 0, 0, 0.5]], "relaxed_in": "r²SCAN", "starting_structure": "a calculated one from the Alexandria database"}, "values": {"mean_charges_e": {"Cr": 0.13, "Mn": 0.03, "Ga": -0.53}, "mean_basin_volumes_Å3": {"Cr": 13.1, "Mn": 13.2, "Ga": 15.7}}, "ground_state": {"method": "r²SCAN", "program": "our DFT code", "energy_above_hull_meV_per_atom": 51, "magnetic_order": "antiferromagnetic"}, "run_times": {"this_property": ["Our DFT code, r²SCAN single point with Bader charges (12 atoms, 540 k-points, spin-polarised): 43 s on 16 vCPUs (AMD EPYC)."]}}